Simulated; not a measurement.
{"formula": "Pd2CuAl", "space_group": "P4/mmm", "property": "optical response and colour of a metal", "method": {"name": "r²SCAN", "program": "dft", "known_error": "In our tests on 21 metals, its reflectance near 633 nm missed the measured one by 4 percentage points in the median, but by 19 to 28 in copper, TiN and AuAl₂, and in an earlier test by 38 in VN."}, "notes": ["The spectrum is that of independent particles, without local fields or spin–orbit coupling. The free electrons' damping isn't calculated, but taken as 0.1 eV. The transitions between bands are smeared by 0.1 eV, and their lifetimes, which would smooth peaks and dips, are left out.", "A reflectance is a flat surface's at normal incidence, and the colour is that of its mirror reflection in daylight. They and ε are means over polarisations. The film is free-standing and has that mean ε, and the sunlight is AM1.5G. The sphere is far smaller than the wavelength, and a value for a range is a mean over photon energy.", "r²SCAN puts the filled d bands of Cu too high, so any transitions from them begin too low, in a true metal by some tenths of an eV.", "The lowest plasmon is taken as the first energy at which ε₁ rises through zero with an ε₂ under 2, or under 5 if that zero is sharp. The strongest peak of energy loss can lie far higher. Over 8 eV ε₁ often grazes zero, so the plasmon can be many eV wide, and another zero could have counted. Its energy hasn't been tested against measurement."], "caution": "The crystal's structure or ground state is in some doubt; see the notes after the results.", "structure": {"cell": {"a": 3.076, "c": 5.744}, "sites": [["Pd", "2g", 0, 0, 0.2531], ["Cu", "1c", 0.5, 0.5, 0], ["Al", "1d", 0.5, 0.5, 0.5]], "relaxed_in": "r²SCAN", "starting_structure": "a calculated one from the Open Quantum Materials Database"}, "values": {"unscreened_plasma_energy_of_free_electrons_eV": 6.1, "least_unscreened_plasma_energy_over_polarisations_eV": 4.85, "polarisation_of_plasmon_and_onset": "across c", "lowest_plasmon_eV": 15.02, "interband_onset_eV": null, "reflectance_percent": {"450 nm": 51, "550 nm": 60, "633 nm": 62, "650 nm": 63}, "permittivity_at_633_nm": {"ε1": -8.0, "ε2": 14}, "interband_ε2": {"0.5 eV": 37, "0.75 eV": 73, "1 eV": 24, "1.25 eV": 19, "1.5 eV": 16, "2 eV": 14, "3 eV": 8.6, "5 eV": 4.4}, "plasmonic_quality_−ε1/ε2_at_633_nm": 0.55, "colour_CIELAB": {"L*": 81, "a*": -1, "b*": 8, "C*": 8}, "sunlight_absorbed_by_an_opaque_piece_percent": 33, "daylight_through_a_10_nm_film_percent": 32, "width_of_hyperbolic_range_eV": 0.0, "absorption_of_a_small_sphere_in_water_um2_per_um3": {"400 to 700 nm": 24, "700 to 1350 nm": 5.0}, "mean_interband_ε2_from_800_to_2500_nm": 37}, "ground_state": {"method": "r²SCAN", "program": "dft", "energy_above_hull_meV_per_atom": 28, "magnetic_order": "none"}, "notes_on_the_results": {"notes": ["The free electrons' plasma energy is 6.10 eV (6.6 across c and 4.8 along c). The plasmon is given for light polarised across c, where the crystal conducts best. That polarisation's ε₁ first rises through zero at 4.59 eV, but with an ε₂ of 4.6 that is too damped to count as a plasmon. With such a loss a zero counts only if its width is under a fifth of its energy, and this one's width is 2.65 eV. The lowest zero that is sharp, or has little loss, is the plasmon at 15.02 eV.", "Up to 8 eV, the mean ε₂ of the transitions between bands has local peaks of 86 at 0.7 eV and 6.2 at 5.5 eV. For light polarised across c, the ε₂ of the transitions between bands is already over 1 at 0.3 eV, the lowest energy that is looked at, so no onset is given. A clear window, in which it stays under 1 just above the plasmon, is looked for only where the plasmon lies under 5 eV.", "At 633 nm, by axis, ε is −9.9 + 14i across c and −4.1 + 15i along c. Depending on the polarisation, it reflects 65% across c and 55% along c, a contrast of 10 points.", "Between 0.5 and 5 eV, a small sphere of it in water absorbs with its most prominent peak at 4.40 eV, where its cross-section for each volume is 73 μm² per μm³ and ε is −1.2 + 5.2i for the polarisation that absorbs most. The sphere's plasmon needs ε₁ near −3.5 and a small ε₂.", "From 0.53 eV to 0.64 eV, ε₁ is negative for one polarisation and positive for another. But to count as hyperbolic it has to be larger in size than ε₂ in both, and no such range is 0.05 eV wide. Within that stretch it comes nearest at 0.56 eV, where ε is −69 + 82i across c and 8.1 + 72i along c.", "The remaining notes are on the crystal's structure and ground state.", "The crystal lies 28 meV per atom above another structure of this formula, one from OQMD in space group I4/mmm."]}, "run_times": {"this_property": ["r²SCAN single point with independent-particle optics (4 atoms, 1,000 k-points, 59 bands, k·p interpolation between the k-points): 55 s on 4 vCPUs (Intel Xeon)."]}}